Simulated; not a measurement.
{"formula": "Sr2Cu3Ge", "space_group": "Fmmm", "property": "optical response and colour of a metal", "method": {"name": "r²SCAN", "program": "dft", "known_error": "In our tests on 21 metals, its reflectance near 633 nm missed the measured one by 4 percentage points in the median, but by 19 to 28 in copper, TiN and AuAl₂, and in an earlier test by 38 in VN."}, "notes": ["The spectrum is that of independent particles, without local fields or spin–orbit coupling. The free electrons' damping isn't calculated, but taken as 0.1 eV. The transitions between bands are smeared by 0.1 eV, and their lifetimes, which would smooth peaks and dips, are left out.", "A reflectance is a flat surface's at normal incidence, and the colour is that of its mirror reflection in daylight. They and ε are means over polarisations. The film is free-standing and has that mean ε, and the sunlight is AM1.5G. The sphere is far smaller than the wavelength, and a value for a range is a mean over photon energy.", "r²SCAN puts the filled d bands of Cu too high, so any transitions from them begin too low, in a true metal by some tenths of an eV.", "The lowest plasmon is taken as the first energy at which ε₁ rises through zero with an ε₂ under 2, or under 5 if that zero is sharp. The strongest peak of energy loss can lie far higher. Over 8 eV ε₁ often grazes zero, so the plasmon can be many eV wide, and another zero could have counted. Its energy hasn't been tested against measurement."], "values": {"unscreened_plasma_energy_of_free_electrons_eV": 3.38, "least_unscreened_plasma_energy_over_polarisations_eV": 1.11, "polarisation_of_plasmon_and_onset": "along c", "lowest_plasmon_eV": 11.49, "interband_onset_eV": null, "reflectance_percent": {"450 nm": 52, "550 nm": 61, "633 nm": 66, "650 nm": 67}, "permittivity_at_633_nm": {"ε1": -10, "ε2": 12}, "interband_ε2": {"0.5 eV": 26, "0.75 eV": 26, "1 eV": 37, "1.25 eV": 31, "1.5 eV": 28, "2 eV": 11, "3 eV": 6.0, "5 eV": 3.8}, "plasmonic_quality_−ε1/ε2_at_633_nm": 0.82, "colour_CIELAB": {"L*": 83, "a*": -1, "b*": 8, "C*": 8}, "sunlight_absorbed_by_an_opaque_piece_percent": 39, "daylight_through_a_10_nm_film_percent": 40, "width_of_hyperbolic_range_eV": 0.24, "absorption_of_a_small_sphere_in_water_um2_per_um3": {"400 to 700 nm": 31, "700 to 1350 nm": 4.5}, "mean_interband_ε2_from_800_to_2500_nm": 30}, "structure": {"cell": {"a": 8.497, "b": 8.635, "c": 14.826}, "sites": [["Sr", "8f", 0.25, 0.25, 0.25], ["Sr", "8h", 0, 0.2407, 0], ["Cu", "8i", 0, 0, 0.1682], ["Cu", "16n", 0.2464, 0, 0.4164], ["Ge", "8i", 0, 0, 0.3348]], "relaxed_in": "r²SCAN", "starting_structure": "a calculated one from the Alexandria database"}, "ground_state": {"method": "r²SCAN", "program": "dft", "energy_above_hull_meV_per_atom": 105, "magnetic_order": "none"}, "notes_on_the_results": {"notes": ["The free electrons' plasma energy is 3.38 eV (3.9 along a, 1.1 along b and 4.2 along c). The plasmon is given for light polarised along c, where the crystal conducts best. That polarisation's ε₁ first rises through zero at 6.85 eV, but with an ε₂ of 2.2 that is too damped to count as a plasmon. With such a loss a zero counts only if its width is under a fifth of its energy, and this one's width is 2.38 eV. The lowest zero that is sharp, or has little loss, is the plasmon at 11.49 eV.", "Up to 8 eV, the mean ε₂ of the transitions between bands has a local peak of 37 at 1.0 eV. For light polarised along c, the ε₂ of the transitions between bands is already over 1 at 0.3 eV, the lowest energy that is looked at, so no onset is given. A clear window, in which it stays under 1 just above the plasmon, is looked for only where the plasmon lies under 5 eV.", "At 633 nm, by axis, ε is −15 + 12i along a, −2.0 + 13i along b and −13 + 12i along c. Depending on the polarisation, it reflects 75% along a, 50% along b and 73% along c, a contrast of 25 points.", "Between 0.5 and 5 eV, a small sphere of it in water absorbs with its most prominent peak at 3.09 eV, where its cross-section for each volume is 62 μm² per μm³ and ε is −2.5 + 3.7i for the polarisation that absorbs most. By 5 eV that cross-section has risen further, to 99. The sphere's plasmon needs ε₁ near −3.5 and a small ε₂.", "From 0.33 eV to 0.57 eV the crystal is hyperbolic: ε₁ is negative for one polarisation and positive for another, and in both larger in size than ε₂. The loss matters least at 0.46 eV, where ε is −62 + 46i along a, 18 + 13i along b and −73 + 58i along c. Its lower end is set by the positive ε₁, and just beyond it ε is 15 + 16i along b. Its upper end is set by the negative ε₁, and just beyond it ε is −40 + 41i along c."]}, "run_times": {"this_property": ["r²SCAN single point with independent-particle optics (12 atoms, 200 k-points, 100-point k-mesh for the optics, 189 bands, k·p interpolation between the k-points): 1.8 min on 4 vCPUs (AMD EPYC)."]}}